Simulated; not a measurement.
{"formula": "HgCd2S3", "space_group": "Cc", "property": "self-trapping of a carrier as a small polaron", "of": {"carrier": "electron"}, "method": {"name": "r²SCAN+rVV10 supercell at one k-point, searched from several distortions in PBEsol, with the carrier's self-interaction avoided by taking its energy from an orbital of the distorted, neutral cell and its forces from a run with a twentieth of it", "program": "VASP 6.6.1, with our DFT code for the permittivities", "known_error": "In 34 cases in oxides and halides, of which only three were free holes, it agreed with measurement on whether a carrier traps itself."}, "notes": ["A starting distortion around a single atom was calculated for Hg and Cd, and for no other element.", "Only a few of the crystal's bonds and sites were distorted, so a trap elsewhere isn't ruled out.", "The values leave out spin–orbit coupling.", "The remaining notes are on the crystal's structure and ground state.", "Without spin–orbit coupling, a narrow gap in r²SCAN+rVV10 of a compound of Sb, Te, Hg or Tl can be too wide as well as too narrow."], "values": {"trapping_energy_eV": 0.0}, "structure": {"cell": {"a": 7.182, "b": 12.436, "c": 7.188, "beta": 109.53}, "sites": [["Hg", "4a", 0, 0.0841, 0], ["Cd", "4a", 0.0001, 0.25, 0.5002], ["Cd", "4a", 0.4985, 0.0829, 0.5002], ["S", "4a", 0.3729, 0.4159, 0.123], ["S", "4a", 0.3739, 0.2483, 0.6266], ["S", "4a", 0.3774, 0.0837, 0.1266]], "relaxed_in": "r²SCAN+rVV10", "starting_structure": "a calculated one from the Alexandria database"}, "ground_state": {"method": "r²SCAN+rVV10", "program": "our DFT code", "energy_above_hull_meV_per_atom": 18, "magnetic_order": "none"}, "notes_on_the_results": {"notes": ["The supercell has 48 atoms, and its images lie 11.0 Å apart. In that cell, at one mean-value k-point, away from Γ, VASP relaxed four starting distortions with PBEsol, in which none bound the electron, and then the likeliest of them with r²SCAN+rVV10. In r²SCAN+rVV10, at that k-point, the undistorted cell's lowest empty orbital is 57% on S, 24% on Hg and 19% on Cd, counting only what lies within spheres about the atoms, which would miss much of it if it is s-like.", "No self-trapped electron was found. From the likeliest starting structure it spread too far to count as localised in both functionals, even when the forces that it exerts on the atoms were artificially increased. So the trapping energy is given as 0. A large polaron, wider than the cell, isn't ruled out."]}, "run_times": {"this_property": ["Our DFT code, r²SCAN single point, 2 runs (12 atoms): 10 s (32 k-points) and 32 s (135 k-points) on 4 vCPUs (AMD EPYC).", "Our DFT code, r²SCAN single point with band energies (12 atoms, 84 k-points, bands at 150 k-points): 22 s on 16 vCPUs (AMD EPYC).", "Our DFT code, r²SCAN single point with band energies (12 atoms, 84 k-points, bands at 5 k-points): 33 s on 4 vCPUs (AMD EPYC).", "Our DFT code, r²SCAN DFPT Γ-point phonons, permittivity and Born charges with their ground state (12 atoms, 84 k-points, 288-point k-mesh for the density and further k-points of its own for the field's response): 5.0 min on 16 vCPUs (AMD EPYC).", "pydefect, finite-size charge corrections: 3 s on 4 vCPUs (AMD EPYC)."]}}